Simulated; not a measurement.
{"material": "amorphous SiO₂/largely crystalline HfO₂ with an oxide layer of Sn, at 3.6×10¹⁴ cations/cm²", "family": "thinner and thicker dipole layers between amorphous silica and largely crystalline hafnia", "design": {"dopant": "Sn", "codopant": null, "share": 50, "cations": 4}, "added_cations_1e14_per_cm2": {"Sn": 3.63}, "method": "Learned potentials made this structure. NEP89 quenched the two films, and PET-MAD relaxed them, and then, with every mass set to 25 u, melted the middle of the stack at 5000 K, held it at 3200 K for 4.5 ps, cooled it to 1400 K in 9 ps and then to 100 K, and relaxed it. r²SCAN at 500 eV (PAW, Γ point, dipole correction) then relaxed it for up to 12 steps, towards 0.12 eV/Å. Atoms tagged 0 stayed where the potentials put them, and those tagged 2 moved as one body. The undoped stacks' and crystalline oxides' values were calculated beforehand in the DFT code, with the same PAW files. A threshold shift is the vacuum step of a blank, which is the same stack with a layer of HfO₂, less this stack's. The blank's layer has as many cations as this one. What HSE06 adds to the blank is taken from a blank with eight. No cell was tested for whether bonds still join the silica to the hafnia.", "check_against_measurements": "At this dose the method failed its check. With La, Al and Y, mean shifts from the blank were 0.165 V off, where predicting no shift gives 0.166, though the three came out in the measured order. From the stack with no layer, which wasn't the check's zero, they were 0.05 V off. The measured values were interpolated or scaled from other doses, and the other elements and quantities are unchecked at this one. No measured shift was compared for Sn.", "limits": "There is no silicon channel, gate metal or fixed charge, and the layer was put at the interface by hand. The potentials have no explicit long-range electrostatics. PET-MAD's energies favour large dipoles more than r²SCAN's do, so it probably exaggerates differences between layers. The slab's free faces can set its gap. The melt's height is fixed by an assumed volume for each oxide, which the added thickness mostly repeats.", "note": "This is one small glass. Its step scatters from glass to glass by 0.6 to 1.2 V, depending on the layer, so only the mean of many is a prediction. A state's shares are as the DFT code divides it among the atoms, and another division would give other shares.", "zero_of_the_shifts": "The blank only adds HfO₂ to HfO₂, which should shift nothing, yet its vacuum step lies 0.21 ± 0.05 V from that of the stack with no layer, for an unknown cause. So the zero of these shifts is unsure by about that much, and those from the blank were mostly more negative than the measured ones. This layer's mean shift is negative from the blank and positive from the stack with no layer, so the calculation doesn't show which way it moves a threshold.", "threshold_shift_of_all_cells_V": {"mean": -0.082, "standard_error": 0.066, "cells": 118, "mean_from_the_stack_with_no_layer": 0.111}, "r2SCAN": {"vacuum_step_hafnia_less_silica_eV": -1.498, "slab_gap_eV": 3.568, "highest_filled_state_shares": {"O": 0.96, "Si": 0.0, "Hf": 0.03, "Sn": 0.01}, "lowest_empty_state_shares": {"O": 0.58, "Si": 0.03, "Hf": 0.05, "Sn": 0.34}, "threshold_shift_V": 0.169, "largest_force_left_eV_per_angstrom": 0.063, "dopants": {"Sn": {"effective_coordination_number": 4.43, "oxygen_bond_angstrom": 1.988, "share_of_its_oxygens_on_Si": 0.47, "share_of_its_oxygens_on_Hf": 0.4}}, "Si_O_Si_bridges": 45, "oxygens_on_one_Si": 6, "O_O_bonds": 0}, "structure_from_the_learned_potentials": {"cell_angstrom": [10.5, 10.5, 28.0], "elements": "O Si O O Si O O O Si O O O Si Si O O Si O O Si Si Si O O O O O O O Si Si O O Si O Si Si O Si O O O O O O O Si O O Si O Si O Si O Si O O O Si O O O Si O O Si Si O O O O O O Hf O O Hf O Hf O Hf O O Hf O O O O O O Hf O O Hf Hf O O Hf O Hf O O O O O O Hf Hf Hf O Hf O Hf Hf O Hf O O O O Hf O O O Hf Hf O O Hf O O O Hf O O Hf O O O Hf O O O O O O Sn O Sn Sn Sn O O O O", "tags": "111010011110011110000000011011011100110100001000111110100110100100001011222122221211212122112121111122112111112221121122112212211222121112221221111111111111", "positions_angstrom": [[0.273, 8.311, 12.409], [10.464, 9.726, 11.658], [5.981, 6.187, 9.162], [5.727, 4.44, 7.37], [4.404, 8.422, 11.592], [9.86, 3.636, 5.97], [4.069, 10.345, 7.709], [7.64, 7.959, 10.583], [1.956, 1.117, 10.9], [7.006, 3.952, 9.825], [8.068, 6.461, 12.692], [3.89, 1.062, 5.366], [5.192, 7.603, 6.154], [7.978, 0.077, 12.877], [1.26, 4.703, 10.181], [3.283, 5.71, 9.113], [1.702, 5.997, 9.278], [2.062, 2.992, 5.719], [9.553, 6.292, 6.128], [6.739, 4.906, 8.527], [4.602, 10.347, 6.163], [10.162, 10.208, 6.596], [0.714, 2.523, 7.906], [4.682, 3.587, 5.282], [3.867, 2.398, 7.625], [9.608, 0.255, 12.562], [2.964, 1.085, 9.672], [0.279, 1.008, 5.799], [8.95, 2.373, 9.267], [8.529, 8.676, 9.442], [3.622, 2.554, 6.005], [1.44, 7.309, 10.223], [5.124, 2.009, 12.286], [7.298, 7.768, 12.167], [6.201, 0.14, 6.331], [4.479, 6.776, 8.998], [1.549, 7.495, 11.831], [0.54, 1.656, 10.349], [4.22, 1.172, 8.65], [5.473, 1.216, 9.678], [7.399, 4.626, 5.394], [4.439, 8.884, 5.456], [8.222, 4.952, 7.841], [5.248, 6.187, 5.359], [7.049, 0.318, 11.556], [1.017, 6.368, 7.835], [5.783, 4.693, 5.777], [9.318, 7.638, 8.464], [0.235, 3.891, 12.95], [0.325, 4.716, 11.527], [4.541, 10.042, 11.622], [5.539, 0.814, 11.285], [1.515, 10.129, 11.378], [8.778, 4.847, 6.294], [7.801, 8.988, 13.13], [7.301, 9.563, 6.834], [8.658, 9.953, 6.055], [2.307, 2.035, 12.135], [3.022, 7.919, 12.308], [10.303, 7.266, 7.219], [8.297, 2.656, 11.872], [10.142, 0.188, 8.15], [4.367, 7.405, 7.524], [8.401, 3.381, 10.452], [7.586, 9.566, 8.436], [0.325, 8.695, 6.566], [10.347, 1.604, 8.917], [0.586, 2.57, 6.291], [9.386, 4.678, 10.795], [6.732, 8.081, 6.431], [9.618, 9.508, 10.309], [4.305, 7.974, 10.048], [8.728, 9.415, 20.704], [5.228, 6.692, 20.903], [1.729, 8.166, 22.289], [7.315, 7.091, 15.569], [3.47, 1.77, 22.712], [10.475, 0.33, 21.182], [5.221, 4.163, 20.706], [10.475, 5.579, 21.189], [8.73, 0.213, 17.032], [5.23, 8.165, 22.293], [1.674, 5.035, 16.946], [5.222, 5.196, 16.991], [6.976, 0.328, 21.19], [7.179, 8.178, 18.475], [6.974, 1.768, 22.718], [3.526, 2.62, 18.83], [10.478, 9.461, 22.656], [1.726, 6.692, 20.901], [2.8, 6.529, 15.142], [8.69, 3.984, 18.548], [1.725, 1.442, 20.897], [5.407, 0.034, 17.034], [8.722, 2.915, 22.294], [1.549, 9.342, 18.498], [3.458, 10.232, 18.855], [6.965, 2.805, 18.881], [6.988, 1.479, 17.349], [3.123, 3.976, 14.183], [1.722, 2.914, 22.29], [6.981, 9.462, 22.666], [10.438, 2.1, 15.024], [0.047, 5.36, 19.052], [3.478, 7.022, 22.712], [1.874, 2.481, 16.972], [3.453, 5.235, 18.954], [5.172, 3.859, 18.571], [10.47, 1.569, 16.889], [3.437, 6.295, 16.984], [10.474, 1.767, 22.714], [3.476, 5.579, 21.188], [8.727, 6.692, 20.902], [3.522, 1.261, 17.064], [1.815, 3.757, 18.577], [8.725, 1.445, 20.9], [0.148, 6.382, 17.333], [10.472, 0.059, 19.11], [3.48, 9.464, 22.664], [10.479, 7.019, 22.717], [3.626, 1.088, 15.096], [8.746, 9.492, 18.581], [5.233, 9.412, 20.708], [5.226, 1.441, 20.904], [4.864, 7.684, 17.512], [8.729, 8.166, 22.29], [6.975, 5.577, 21.191], [6.912, 5.32, 19.056], [10.152, 8.21, 17.993], [3.475, 0.328, 21.187], [6.966, 4.21, 22.667], [1.732, 9.413, 20.703], [2.02, 7.518, 17.807], [5.222, 2.916, 22.292], [6.985, 0.172, 19.056], [10.453, 2.846, 18.592], [5.366, 9.319, 18.542], [8.716, 4.164, 20.709], [6.98, 7.018, 22.718], [1.722, 4.163, 20.707], [6.733, 6.546, 17.363], [10.468, 4.21, 22.663], [3.471, 4.213, 22.664], [8.72, 5.597, 17.231], [7.771, 1.097, 14.098], [1.556, 0.027, 16.961], [8.567, 2.722, 16.95], [8.461, 5.934, 14.538], [1.165, 5.973, 12.398], [3.621, 2.207, 13.55], [9.073, 2.637, 13.715], [1.596, 5.15, 14.383], [8.024, 4.076, 14.513], [5.251, 2.519, 16.98], [5.672, 7.701, 12.289], [10.418, 6.038, 15.154]]}, "structure_after_r2SCAN": {"cell_angstrom": [10.5, 10.5, 28.0], "elements": "O Si O O Si O O O Si O O O Si Si O O Si O O Si Si Si O O O O O O O Si Si O O Si O Si Si O Si O O O O O O O Si O O Si O Si O Si O Si O O O Si O O O Si O O Si Si O O O O O O Hf O O Hf O Hf O Hf O O Hf O O O O O O Hf O O Hf Hf O O Hf O Hf O O O O O O Hf Hf Hf O Hf O Hf Hf O Hf O O O O Hf O O O Hf Hf O O Hf O O O Hf O O Hf O O O Hf O O O O O O Sn O Sn Sn Sn O O O O", "tags": "111010011110011110000000011011011100110100001000111110100110100100001011222122221211212122112121111122112111112221121122112212211222121112221221111111111111", "positions_angstrom": [[0.257, 8.226, 12.39], [10.44, 9.652, 11.67], [5.978, 6.181, 9.171], [5.727, 4.44, 7.37], [4.33, 8.382, 11.583], [9.86, 3.636, 5.97], [4.069, 10.345, 7.709], [7.593, 7.91, 10.523], [1.933, 1.102, 10.864], [6.966, 3.905, 9.79], [7.927, 6.236, 12.478], [3.89, 1.062, 5.366], [5.192, 7.603, 6.154], [7.886, -0.169, 12.886], [1.237, 4.623, 10.079], [3.293, 5.693, 9.107], [1.706, 5.956, 9.252], [2.062, 2.992, 5.719], [9.553, 6.292, 6.128], [6.739, 4.906, 8.527], [4.602, 10.347, 6.163], [10.162, 10.208, 6.596], [0.714, 2.523, 7.906], [4.682, 3.587, 5.282], [3.867, 2.398, 7.625], [9.509, 0.111, 12.597], [2.922, 1.04, 9.622], [0.279, 1.008, 5.799], [8.915, 2.33, 9.179], [8.511, 8.658, 9.432], [3.622, 2.554, 6.005], [1.419, 7.239, 10.221], [5.216, 1.922, 12.287], [7.219, 7.617, 12.075], [6.201, 0.14, 6.331], [4.479, 6.776, 8.998], [1.508, 7.368, 11.832], [0.508, 1.681, 10.361], [4.22, 1.172, 8.65], [5.462, 1.162, 9.69], [7.399, 4.626, 5.394], [4.439, 8.884, 5.456], [8.222, 4.952, 7.841], [5.248, 6.187, 5.359], [6.99, 0.077, 11.548], [1.017, 6.368, 7.835], [5.783, 4.693, 5.777], [9.318, 7.638, 8.464], [0.227, 3.701, 12.82], [0.315, 4.586, 11.424], [4.45, 10.004, 11.627], [5.529, 0.706, 11.277], [1.458, 10.143, 11.398], [8.778, 4.847, 6.294], [7.79, 8.742, 13.122], [7.301, 9.563, 6.834], [8.658, 9.953, 6.055], [2.372, 2.063, 12.032], [2.969, 7.841, 12.298], [10.303, 7.266, 7.219], [8.231, 2.462, 11.74], [10.142, 0.188, 8.15], [4.367, 7.405, 7.524], [8.353, 3.291, 10.38], [7.586, 9.566, 8.436], [0.325, 8.695, 6.566], [10.347, 1.604, 8.917], [0.586, 2.57, 6.291], [9.357, 4.552, 10.752], [6.732, 8.081, 6.431], [9.596, 9.466, 10.32], [4.262, 7.978, 10.028], [8.575, 8.953, 20.306], [5.075, 6.23, 20.506], [1.576, 7.704, 21.892], [7.123, 6.796, 15.285], [3.317, 1.308, 22.315], [10.322, -0.132, 20.785], [5.068, 3.7, 20.309], [10.322, 5.116, 20.792], [8.599, -0.231, 16.623], [5.078, 7.703, 21.896], [1.496, 4.598, 16.509], [5.073, 4.783, 16.612], [6.823, -0.134, 20.793], [7.019, 7.757, 18.139], [6.821, 1.306, 22.32], [3.404, 2.178, 18.452], [10.325, 8.999, 22.259], [1.573, 6.229, 20.504], [2.61, 6.284, 14.859], [8.54, 3.549, 18.146], [1.572, 0.98, 20.5], [5.268, -0.406, 16.633], [8.569, 2.452, 21.896], [1.385, 8.898, 18.12], [3.309, 9.799, 18.473], [6.82, 2.361, 18.415], [6.853, 1.05, 16.849], [3.131, 3.74, 14.22], [1.57, 2.452, 21.893], [6.828, 8.999, 22.269], [10.395, 1.793, 14.746], [-0.1, 4.901, 18.663], [3.325, 6.56, 22.315], [1.732, 2.022, 16.648], [3.28, 4.782, 18.551], [5.036, 3.407, 18.155], [10.342, 1.118, 16.579], [3.304, 5.903, 16.644], [10.322, 1.305, 22.316], [3.323, 5.117, 20.79], [8.574, 6.23, 20.505], [3.37, 0.795, 16.73], [1.671, 3.323, 18.19], [8.572, 0.983, 20.503], [-0.004, 5.998, 17.0], [10.315, -0.356, 18.704], [3.327, 9.002, 22.267], [10.326, 6.557, 22.32], [3.456, 0.652, 14.765], [8.576, 9.079, 18.189], [5.08, 8.95, 20.31], [5.073, 0.979, 20.506], [4.702, 7.266, 17.185], [8.576, 7.703, 21.893], [6.822, 5.115, 20.794], [6.758, 4.862, 18.677], [9.998, 7.819, 17.599], [3.322, -0.134, 20.79], [6.813, 3.748, 22.27], [1.579, 8.951, 20.306], [1.85, 7.042, 17.536], [5.069, 2.454, 21.895], [6.841, -0.237, 18.641], [10.304, 2.405, 18.236], [5.229, 8.912, 18.162], [8.564, 3.702, 20.312], [6.827, 6.556, 22.321], [1.57, 3.701, 20.31], [6.561, 6.135, 17.038], [10.315, 3.748, 22.266], [3.318, 3.751, 22.267], [8.551, 5.2, 16.872], [7.602, 0.872, 14.081], [1.423, -0.437, 16.577], [8.464, 2.3, 16.551], [8.332, 5.672, 14.301], [1.109, 5.829, 12.315], [3.66, 2.037, 13.474], [8.966, 2.382, 13.571], [1.474, 4.784, 14.24], [7.877, 3.822, 14.288], [5.094, 2.093, 16.542], [5.602, 7.64, 12.24], [10.265, 5.792, 14.882]]}, "run_times": ["melt and quench of 2 cells with the learned potential PET-MAD, 64 runs (156 atoms): 2,024 to 5,084 s each on 4 vCPUs (AMD EPYC, Intel Xeon).", "r²SCAN relaxation, 128 runs (156 atoms): 91 to 918 s each on 16 vCPUs (AMD EPYC, Intel Xeon).", "HSE06 single point, 4 runs (156 atoms): 401 to 711 s each on 16 vCPUs (AMD EPYC, Intel Xeon)."]}